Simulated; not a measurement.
{"formula": "InCl", "space_group": "P2_13", "property": "the band gap in LAK, TASK, mTASK or HLE17, semilocal stand-ins for a hybrid", "method": {"name": "a meta-GGA made for gaps, starting from the crystal as relaxed in r²SCAN+rVV10", "program": "VASP 6.6.1", "settings": {"functional": "HLE17"}, "run_in": "HLE17", "in_general": "Each meta-GGA is self-consistent on the ground state's structure and magnetic order, without spin–orbit coupling. Against measured gaps, our mean signed errors for s–p semiconductors and for insulators over 4.5 eV were: TASK +0.1 and −0.5 eV, mTASK +0.4 and +0.5, LAK −0.2 and −2.4, HLE17 −0.3 and −1.7, and r²SCAN −0.6 and −2.5. All were low for oxides with empty d shells, and TASK averaged −0.7 in oxides and fluorides. VASP gives the levels, and our own scripts find the band edges. Any check in GPAW calls Libxc through a wrapper of our own for LAK and HLE17, and makes some of its PAW files afresh.", "caveats": ["HLE17's authors scaled its exchange and correlation empirically, partly to match semiconductors' measured band gaps, and this crystal may have been among those used."]}, "values": {"band_gap_in_HLE17_in_eV": 2.83, "excess_of_the_least_direct_gap_over_the_band_gap_in_HLE17_in_eV": 0}, "structure": {"cell": {"a": 12.148}, "sites": [["In", "4a", 0.0337, 0.0337, 0.0337], ["In", "4a", 0.4642, 0.4642, 0.4642], ["In", "12b", 0.0318, 0.7488, 0.7832], ["In", "12b", 0.0287, 0.7517, 0.285], ["Cl", "4a", 0.2068, 0.2068, 0.2068], ["Cl", "4a", 0.8025, 0.8025, 0.8025], ["Cl", "12b", -0.0055, 0.3041, 0.9433], ["Cl", "12b", 0.0156, 0.3054, 0.4393]], "relaxed_in": "r²SCAN+rVV10", "starting_structure": "a measured one from the Crystallography Open Database"}, "notes_on_the_results": {"notes": ["Band gap in HLE17, by VASP, on the structure that r²SCAN+rVV10 gave: 2.83 eV, direct, at a point near k = (0.25, 0, 0.08). Here k is in the reciprocal axes of the conventional cell.", "Band gap in r²SCAN+rVV10 itself, by our DFT code in the ground state: 2.24 eV, indirect, from a point near k = (0.25, 0.19, 0) to a point near k = (0.28, 0, 0.06)."]}, "run_times": {"this_calculation": ["VASP, HLE17 ground state and band-edge search (64 atoms, 2×2×2 k-mesh): 5.1 h on 16 vCPUs (AMD EPYC)."]}}